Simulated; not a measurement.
{"formula": "BaSnO3", "space_group": "Pm-3m", "property": "relaxed structure and ground state", "method": {"name": "rVV10", "program": "VASP 6.6.1", "in_general": "The crystal is relaxed with density functional theory in VASP, a plane-wave PAW code, using rVV10, a nonlocal van der Waals functional, with spin. DFT starts from a learned potential's guess (PET-MAD or PET-OMat) where that lies near the starting structure, and from the starting structure too where the guess goes far. A few collinear magnetic orders are tried wherever a moment survives, and the relaxation keeps the starting symmetry unless such an order lowers it. All this is at 0 K, for perfectly ordered crystals, without zero-point energy, spin–orbit coupling or a Hubbard U. VASP gives the energies, forces and stresses, and our own optimiser moves the atoms and the cell, with the stress corrected for the finite cutoff."}, "structure": {"cell": {"a": 4.191}, "sites": [["Ba", "1a", 0, 0, 0], ["Sn", "1b", 0.5, 0.5, 0.5], ["O", "3c", 0, 0.5, 0.5]], "relaxed_in": "rVV10", "starting_structure": "a measured one from the Crystallography Open Database", "before_relaxation": {"space_group": "Pm-3m", "cell": {"a": 4.108}, "sites": [["Ba", "1a", 0, 0, 0], ["Sn", "1b", 0.5, 0.5, 0.5], ["O", "3c", 0, 0.5, 0.5]]}}, "values": {"volume_Å3_per_atom": 14.72, "density_g_per_cm3": 6.86, "formation_energy_eV_per_atom": -2.383, "band_gap_eV": 0.31, "least_direct_gap_eV": 0.79, "magnetic_order": "none"}, "measured": ["Measured at an unlisted temperature: a = 4.108 Å (Megaw, Proceedings of the Physical Society, London 58, 133, 1946; COD 1538370). Cells that old were often given in kX units, and so may be 0.2% too short. The relaxed volume is 6.2% larger."], "notes_on_the_results": {"notes": ["Relaxed BaSnO₃: space group Pm-3m, 5 atoms in the primitive cell, 14.72 Å³ per atom, 6.86 g/cm³", "Neighbours: Ba has 12 O at 2.96 Å [BaO₁₂ cuboctahedron]. Sn has 6 O at 2.10 Å [SnO₆ octahedron]. O has 2 Sn at 2.10 Å (180° apart) and 4 Ba at 2.96 Å. The shortest Ba–Sn distance is 3.63 Å.", "Formation energy: −2.383 eV per atom, from bcc Ba (space group Im-3m), grey Sn (space group Fd-3m) and O₂ molecules.", "Magnetism: no moments survive from a start with parallel spins.", "Band gap (rVV10): 0.31 eV, indirect, from R to Γ. The least direct gap is 0.79 eV, at Γ."]}, "run_times": {"this_calculation": ["VASP, rVV10 single point, 2 runs (5 atoms): 16 s (54 k-points, spin-polarised, light settings) and 25 s (256 k-points) on 16 vCPUs (AMD EPYC).", "The learned potential PET-OMat, finite-difference Hessian to precondition DFT's relaxation (5 atoms): 8 s on 4 vCPUs (AMD EPYC).", "VASP, rVV10 relaxation (5 atoms, 128 k-points, 3 steps): 40 s on 16 vCPUs (AMD EPYC).", "VASP, rVV10 single point with band energies (5 atoms, 256 k-points, bands at 82 k-points): 90 s on 16 vCPUs (AMD EPYC).", "Together these used 46 vCPU-minutes."]}}